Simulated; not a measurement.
{"formula": "RuAl", "space_group": "Pm-3m", "property": "relaxed structure and ground state", "method": {"name": "LAK", "program": "VASP 6.6.1", "in_general": "The crystal is relaxed with density functional theory in VASP, a plane-wave PAW code, using LAK, a meta-GGA functional, with spin. DFT starts from a learned potential's guess (PET-MAD or PET-OMat) where that lies near the starting structure, and from the starting structure too where the guess goes far. A few collinear magnetic orders are tried wherever a moment survives, and the relaxation keeps the starting symmetry unless such an order lowers it. All this is at 0 K, for perfectly ordered crystals, without zero-point energy, spin–orbit coupling, a Hubbard U or long-range dispersion forces. VASP gives the energies, forces and stresses, and our own optimiser moves the atoms and the cell, with the stress corrected for the finite cutoff."}, "structure": {"cell": {"a": 3.006}, "sites": [["Ru", "1a", 0, 0, 0], ["Al", "1b", 0.5, 0.5, 0.5]], "relaxed_in": "LAK", "starting_structure": "a measured one from the Crystallography Open Database", "before_relaxation": {"space_group": "Pm-3m", "cell": {"a": 2.992}, "sites": [["Ru", "1a", 0, 0, 0], ["Al", "1b", 0.5, 0.5, 0.5]]}}, "values": {"volume_Å3_per_atom": 13.58, "density_g_per_cm3": 7.83, "formation_energy_eV_per_atom": -0.749, "band_gap_eV": 0.0, "magnetic_order": "none"}, "measured": ["Measured at an unlisted temperature: a = 2.992 Å (Acta Metallurgica 41, 863, 1993; COD 1527371). The relaxed volume is 1.4% larger."], "notes_on_the_results": {"notes": ["Relaxed RuAl: space group Pm-3m, 2 atoms in the primitive cell, 13.58 Å³ per atom, 7.83 g/cm³", "Neighbours: Ru has 8 Al at 2.60 Å and 6 Ru at 3.01 Å. Al has 8 Ru at 2.60 Å and 6 Al at 3.01 Å.", "Formation energy: −0.749 eV per atom, from hcp Ru (space group P6_3/mmc) and fcc Al (space group Fm-3m).", "Magnetism: no moments. No lower state came from starting with parallel or opposed spins. The first, coarse run had moments, which died in the relaxation.", "Band gap (LAK): none, so it is a metal. The density of states at the Fermi level, averaged over about 0.1 eV, is 0.80 per eV per atom."]}, "run_times": {"this_calculation": ["VASP, LAK single point, 7 runs (light settings): from 14 s (2 atoms, 1,458 k-points) to 1.9 min (4 atoms, 1,024 k-points, spin-polarised) on 4 vCPUs, summing to 6.7 min.", "The learned potential PET-OMat, finite-difference Hessian to precondition DFT's relaxation, 3 runs (2 atoms): 7 to 8 s each on 4 vCPUs (Intel Xeon), summing to 22 s.", "VASP, LAK relaxation, 3 runs (2 atoms, 3 steps): from 72 s (4,000 k-points) to 5.5 min (2,048 k-points, spin-polarised) on 4 vCPUs, summing to 11 min.", "VASP, LAK single point with band energies (2 atoms, 1,458 k-points, bands at 146 k-points): 42 s on 4 vCPUs (AMD EPYC).", "Together these used 75 vCPU-minutes."]}}